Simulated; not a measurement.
{"formula": "C12H36AgBiI12N4", "space_group": "P-1", "property": "relaxed structure and formation energy", "method": {"name": "r²SCAN+rVV10", "program": "dft", "known_error": "On molecular and organic crystals with hydrogen in our tests, none with a Hubbard U, it put 14 formation energies 0.1 eV per atom below their measured enthalpies, and made volumes 5% too small, on average. Its competing phases and elements may have used any of our builds. Put on one zero, their energies agreed within 0.13 meV per atom in nine of ten, but about one magnetic run in fifty ended in another state."}, "notes": ["The values with spin–orbit coupling rest on a further run, with no atom moved. All the others leave it out.", "The hull is built from a list of measured and predicted phases of these elements, in the same method. Most of those were relaxed by a learned potential and then loosely by DFT, which in a few left the potential's cell as it was.", "In our tests the cohesive energies of 22 transition metals missed by 0.4 eV per atom on average, and a compound carries its elements' errors in proportion.", "Without spin–orbit coupling, which lowers free atoms of Tl, Pb, Bi and Po, the cohesive energy is too high.", "The formation energy leaves out zero-point energy, which matters with so much hydrogen, and in our tests those of compounds rich in N–H bonds lay 0.06 to 0.19 eV per atom below their measured enthalpies.", "An organic compound can lie far above the hull and still keep, since its bonds change only over high barriers.", "The groups are judged by their atoms' distances, and leave out bonds to metals.", "A label such as C1 counts that element's sites, in the structure's order.", "Our list of phases has no other structure of this formula, so none was compared.", "r²SCAN+rVV10 puts Cu's and Ag's filled d levels too high, so such a compound's gap is typically 0.6 to 1.1 eV too narrow, and can close.", "With spin–orbit coupling a gap in r²SCAN+rVV10 is usually too narrow, so it needn't be nearer the real one than the gap without."], "caution": "Some of these results are doubtful; see the notes after them.", "structure": {"cell": {"a": 8.63, "b": 9.34, "c": 12.122, "alpha": 90.06, "beta": 95.14, "gamma": 90.77}, "sites": [["Ag", "1a", 0, 0, 0], ["Bi", "1e", 0.5, 0.5, 0], ["C", "2i", 0.0341, 0.5883, 0.3389], ["C", "2i", 0.0861, 0.4767, 0.259], ["C", "2i", 0.1762, 0.6601, 0.3985], ["C", "2i", 0.3209, 0.1666, 0.6331], ["C", "2i", 0.4142, 0.9967, 0.7812], ["C", "2i", 0.4533, 0.0716, 0.676], ["N", "2i", 0.0515, 0.5968, 0.8006], ["N", "2i", 0.4536, 0.0954, 0.1763], ["H", "2i", 0.0179, 0.6829, 0.8452], ["H", "2i", 0.0368, 0.4641, 0.6019], ["H", "2i", 0.038, 0.3317, 0.7063], ["H", "2i", 0.1117, 0.5275, 0.8545], ["H", "2i", 0.1269, 0.6344, 0.746], ["H", "2i", 0.1536, 0.5242, 0.1961], ["H", "2i", 0.1549, 0.3938, 0.3026], ["H", "2i", 0.2353, 0.7311, 0.3443], ["H", "2i", 0.2137, 0.1077, 0.6086], ["H", "2i", 0.2583, 0.5846, 0.4383], ["H", "2i", 0.2998, 0.2517, 0.6912], ["H", "2i", 0.3115, 0.9273, 0.7677], ["H", "2i", 0.3473, 0.0431, 0.1744], ["H", "2i", 0.3946, 0.0732, 0.8464], ["H", "2i", 0.4481, 0.186, 0.2244], ["H", "2i", 0.4406, 0.864, 0.3057], ["H", "2i", 0.4699, 0.1314, 0.098], ["H", "2i", 0.4767, -0.0079, 0.6135], ["I", "2i", 0.0502, 0.0234, 0.2235], ["I", "2i", 0.1124, 0.7958, 0.5318], ["I", "2i", 0.2029, 0.3081, 0.9766], ["I", "2i", 0.3006, 0.7687, 0.0286], ["I", "2i", 0.3808, 0.2762, 0.4855], ["I", "2i", 0.4591, 0.5419, 0.7471]], "relaxed_in": "r²SCAN+rVV10", "before_relaxation": {"source": "a measured one from the Crystallography Open Database", "space_group": "P-1", "cell": {"a": 8.658, "b": 9.373, "c": 12.149, "alpha": 90.29, "beta": 95.23, "gamma": 90.48}, "sites": [["Ag", "1a", 0, 0, 0], ["Bi", "1e", 0.5, 0.5, 0], ["C", "2i", 0.0374, 0.583, 0.3387], ["C", "2i", 0.0881, 0.4817, 0.2533], ["C", "2i", 0.1764, 0.6633, 0.3921], ["C", "2i", 0.3233, 0.1674, 0.6278], ["C", "2i", 0.4162, 0.9974, 0.7761], ["C", "2i", 0.4553, 0.0737, 0.6732], ["N", "2i", 0.0456, 0.5995, 0.803], ["N", "2i", 0.4511, 0.0922, 0.1793], ["H", "2i", 0.0101, 0.678, 0.8368], ["H", "2i", 0.0135, 0.4707, 0.6044], ["H", "2i", 0.0385, 0.3489, 0.6964], ["H", "2i", 0.0976, 0.543, 0.8543], ["H", "2i", 0.1106, 0.6271, 0.7522], ["H", "2i", 0.1406, 0.5361, 0.1976], ["H", "2i", 0.1637, 0.4139, 0.2891], ["H", "2i", 0.2209, 0.7241, 0.3363], ["H", "2i", 0.2297, 0.1078, 0.6087], ["H", "2i", 0.2566, 0.5946, 0.4202], ["H", "2i", 0.2991, 0.237, 0.6852], ["H", "2i", 0.3233, 0.9362, 0.7587], ["H", "2i", 0.3612, 0.0412, 0.1795], ["H", "2i", 0.3919, 0.0682, 0.8326], ["H", "2i", 0.4459, 0.1715, 0.2222], ["H", "2i", 0.4504, 0.867, 0.3096], ["H", "2i", 0.4652, 0.1185, 0.1088], ["H", "2i", 0.4778, 0.0026, 0.6164], ["I", "2i", 0.0466, 0.0254, 0.2213], ["I", "2i", 0.1119, 0.7962, 0.5281], ["I", "2i", 0.2078, 0.3083, 0.977], ["I", "2i", 0.3018, 0.7671, 0.0271], ["I", "2i", 0.3814, 0.2798, 0.4836], ["I", "2i", 0.454, 0.543, 0.7495]]}}, "values": {"formation_energy_eV_per_atom": -0.258, "energy_above_hull_meV_per_atom": 63, "cohesive_energy_eV_per_atom": 3.58, "band_gap_eV": 2.45, "gap_is_direct": true, "least_direct_gap_eV": 2.45, "density_g_per_cm3": 3.54, "volume_Å3_per_atom": 14.74, "magnetic_order": "none", "formation_energy_with_spin_orbit_eV_per_atom": -0.25, "band_gap_with_spin_orbit_eV": 1.6, "least_direct_gap_with_spin_orbit_eV": 1.62, "covalent_groups_of_non_metals_per_formula_unit": {"C3H9IN": 4}, "dimensions_of_bonding": 2, "is_polar": false, "nearest_neighbours_Å": {"N–H": 1.03, "C–H": 1.09, "C–I": 2.16, "H–I": 2.62, "Ag–I": 2.71, "Bi–I": 3.08}, "neighbours": {"Ag": "6 I (2 at 2.71, 2 at 3.37 and 2 at 3.39 Å, the nearest two 180° apart) [AgI₆ octahedron, uneven bonds, angles 81 to 99°]", "Bi": "6 I (2 at 3.08 and 4 at 3.10 Å) [BiI₆ octahedron]", "C1 and C6": "2 H at 1.09 to 1.10 Å (108° apart) and 2 C at 1.51 to 1.52 Å (C–C–C 109 to 110°)", "C2 and C5": "2 H at 1.09 Å (108 to 109° apart), 1 N at 1.49 Å and 1 C at 1.52 Å (N–C–C 110°)", "C3 and C4": "2 H at 1.09 Å (110 to 111° apart), 1 C at 1.51 Å and 1 I at 2.16 to 2.17 Å (C–C–I 110 to 111°)", "N1 and N2": "3 H at 1.03 Å and 1 C at 1.49 Å", "H1, H5 and H17": "1 N at 1.03 Å, facing 1 I at 2.77 to 3.00 Å (N–H···I 131 to 142°)", "H2, H3, H6, H7, H8, H9, H10, H11, H12, H14, H16 and H18": "1 C at 1.09 to 1.10 Å", "H4, H13 and H15": "1 N at 1.03 Å, facing 1 I at 2.62 to 2.69 Å (N–H···I 145 to 165°)", "I1": "1 H at 2.69 Å (bonded to another atom) and 1 Ag at 2.71 Å", "I2 and I5": "1 C at 2.16 to 2.17 Å", "I3 and I4": "1 H at 2.62 to 2.77 Å (bonded to another atom), 1 Bi at 3.10 Å and 1 Ag at 3.37 to 3.39 Å (Bi–I–Ag 155 to 161°)", "I6": "1 H at 2.67 Å (bonded to another atom) and 1 Bi at 3.08 Å"}, "lowest_mixture_of_other_formulas": [{"formula": "CH4", "space_group": "I-43m", "share_of_atoms": 0.379, "formation_energy_eV_per_atom": -0.258, "structure_is_from": "the Materials Project"}, {"formula": "NH4I3", "space_group": "Pnma", "share_of_atoms": 0.242, "formation_energy_eV_per_atom": -0.387, "structure_is_from": "the Materials Project"}, {"formula": "NH4I", "space_group": "P4/nmm", "share_of_atoms": 0.182, "formation_energy_eV_per_atom": -0.499, "structure_is_from": "the Materials Project"}, {"formula": "C", "share_of_atoms": 0.106}, {"formula": "BiI3", "space_group": "R-3", "share_of_atoms": 0.061, "formation_energy_eV_per_atom": -0.513, "structure_is_from": "the Materials Project"}, {"formula": "AgI", "space_group": "P6_3mc", "share_of_atoms": 0.03, "formation_energy_eV_per_atom": -0.269, "structure_is_from": "the Materials Project"}], "energy_above_that_mixture_meV_per_atom": 63}, "measured": ["Measured at 100 K: a = 8.658 Å, b = 9.373 Å, c = 12.149 Å, α = 90.29°, β = 95.23° and γ = 90.48° (Yao et al., Chemical communications (Cambridge, England), 2020; COD 7126035). The relaxed volume is 0.9% smaller. In the measured cell, the relaxed fractional coordinates put every atom but H within 0.09 Å of its measured place, and every H within 0.27 Å. A measured place of H is often rough, above all where it was found with X-rays, which hardly see H and put it too near the atom that it is bonded to.", "Measured: volume 14.88 Å³/atom (100 K, diffraction)."], "notes_on_the_results": {"notes": ["DFT reaches this structure both by itself and after a learned potential has taken the relaxation's first steps. No distortion of lower symmetry was looked for, except any that an order of spins or orbitals brings, so the crystal may be unstable against one.", "Through its 6 I, Ag shares corners with 4 Bi. Through its 6 I, Bi shares corners with 4 Ag. That count leaves out C and N.", "The strongest bonds, judged by their lengths, form layers and separate C₃H₉NI groups, and the shortest contact between those is H–H at 2.23 Å. That joins two of one kind of part, and not parts of different kinds. Between atoms other than H it is N–I at 3.56 Å.", "The formation energy is relative to fcc Ag, rhombohedral Bi, graphite, N₂ molecules, H₂ molecules and solid I₂.", "No moments survive from a start with parallel spins.", "The band gap is direct, at the zone-boundary point k = (0, 0, 0.5). Here k is in the reciprocal axes of the conventional cell.", "Its band edges weren't searched for again with spin–orbit coupling, so its gap with that may be too wide."]}, "run_times": {"relaxation_and_ground_state": ["The learned potential PET-MAD, first guess at the structure, which DFT may not use (66 atoms): 36 s on 4 vCPUs (AMD EPYC).", "r²SCAN+rVV10 single point, 3 runs (66 atoms): from 12 s (8 k-points) to 20 s (12 k-points, spin-polarised) on 16 vCPUs (AMD EPYC), summing to 51 s.", "r²SCAN+rVV10 relaxation, 3 runs (66 atoms): from 28 s (40 k-points, 2 steps) to 42 s (12 k-points, 9 steps) on 16 vCPUs (AMD EPYC), summing to 1.7 min.", "r²SCAN+rVV10 single point with band energies, 2 runs (66 atoms, 12 k-points): 24 s (bands at 15 k-points) and 55 s (bands at 67 k-points) on 16 vCPUs.", "r²SCAN+rVV10+SOC single point with band energies (66 atoms, 8 k-points, bands at 9 k-points): 43 s on 16 vCPUs (AMD EPYC).", "Together these used 75 vCPU-minutes."]}}